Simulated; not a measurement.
{"formula": "Cs6PbF8", "space_group": "R-3", "property": "orbital make-up of the electronic states", "method": {"name": "r²SCAN, with Löwdin's projections of the states", "program": "our DFT code", "known_error": "In our tests on 61 crystals, our DFT code and VASP agreed within 0.05 eV on a centre and 1 point on a share nine times in ten, but another choice of orbitals often changes a share by 10 to 60% of itself, and typically moves a centre by 0.1 eV, or by 0.3 for an early metal's d and 0.7 for a metal's p."}, "notes": ["Our DFT code projects the states on free atoms' orbitals, made orthogonal by Löwdin's method, and our own script averages over energy, so counts and shares are approximate.", "A shell's centre is the mean energy of the middle 80% of its filled states, over all its element's atoms, and its marks are the means around their 10% and 90% points. Its count includes its share of the bonds, so a formally empty shell has one too.", "What a shell has below the lowest energy that is counted, as in the 2s bands of N, O and F, is left out, so its count can be short.", "Energies are from the valence-band top, and states are counted down to −12 eV, or −17 for Cs 5p and Pb 6s. A shell may have gaps between its marks, so its centre is a mean and needn't be a level. Weight in a distant band can pull a mark far out, and the centre too.", "The shares of the highest filled and the lowest empty state are means over any states that are degenerate with them. Those within 0.3 eV can differ, since a flatter band nearby can outweigh that state.", "The empty d shell of Cs isn't projected on, so the other atoms' shares take in part of that weight.", "These states are calculated without spin–orbit coupling, which would split Cs 5p and Pb 6p.", "The remaining notes are on the crystal's structure and ground state.", "Without spin–orbit coupling, the gap in r²SCAN of a halide of Tl or Pb is typically about 10% too narrow.", "With spin–orbit coupling a gap in r²SCAN is usually too narrow, so it needn't be nearer the real one than the gap without."], "caution": "Some of these results are doubtful; see the notes after them.", "structure": {"cell": {"a": 8.543, "c": 17.913}, "sites": [["Cs", "18f", 0.0207, 0.4117, 0.9129], ["Pb", "3a", 0, 0, 0], ["F", "6c", 0, 0, 0.3388], ["F", "18f", 0.0102, 0.2422, 0.0789]], "relaxed_in": "r²SCAN", "starting_structure": "a calculated one from the Alexandria database"}, "values": {"filled_shells": {"Cs 5p": {"electrons_per_atom": 5.9, "centre_eV": -6.44, "lower_mark_eV": -7.1, "upper_mark_eV": -5.5}, "Pb 6s": {"electrons_per_atom": 1.9, "centre_eV": -4.63, "lower_mark_eV": -6.9, "upper_mark_eV": 0.0}, "Pb 6p": {"electrons_per_atom": 0.7, "centre_eV": -2.93, "lower_mark_eV": -5.9, "upper_mark_eV": -2.6}, "F 2p": {"electrons_per_atom": 5.8, "centre_eV": -1.74, "lower_mark_eV": -2.9, "upper_mark_eV": -1.0}}, "shares_within_0.3_eV_of_the_valence_band_top_percent": {"F 2p": 68, "Pb 6s": 27, "the rest": 5}, "shares_within_0.3_eV_of_the_conduction_band_bottom_percent": {"Pb 6p": 23, "F 2p": 6, "Pb 6s": 1, "the rest": 70}, "shares_of_the_highest_filled_state_percent": {"F 2p": 68, "Pb 6s": 27, "the rest": 5}, "shares_of_the_lowest_empty_state_percent": {"Pb 6p": 17, "Pb 6s": 4, "F 2p": 3, "the rest": 77}}, "ground_state": {"method": "r²SCAN", "program": "our DFT code", "energy_above_hull_meV_per_atom": 36, "magnetic_order": "none"}, "notes_on_the_results": {"notes": ["The highest energy at which Cs 5p holds most of the states is −5.43 eV, and the next band begins 2.60 eV above that.", "The rest of the states lies in shells that aren't named, such as most elements' outer s, or in no orbital, as between the atoms. At the conduction-band bottom it is so large that the named shells are a poor description. Most metals' empty p shells aren't projected on, so their neighbours' counts and shares take in part of that weight."]}, "run_times": {"this_property": ["Our DFT code, r²SCAN single point with density of states (15 atoms, 4×4×4 k-mesh, 8×8×8 k-mesh for the density of states): 29 s on 16 vCPUs (Intel Xeon)."]}}